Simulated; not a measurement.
{"formula": "AgInO2", "space_group": "R-3m", "property": "electric field gradients and quadrupole couplings", "method": {"name": "r²SCAN", "program": "dft", "known_error": "In our tests on 74 crystals, 83 quadrupole couplings of various elements lay typically 10% from the measured ones, and within 25% four times in five, though small ones can be far off."}, "notes": ["The gradients are for atoms at rest. Vzz is the tensor's principal value of largest size. A coupling is the size of eQVzz/h, for the isotope's tabulated quadrupole moment Q (Stone, IAEA, INDC(NDS)-0833, 2021).", "Spin–orbit coupling is left out, which can move the gradients at and beside In. In our tests it moved some heavy elements' by next to nothing, and Bi's in Bi₂Se₃ by over half.", "The remaining notes are on the crystal's structure and ground state.", "r²SCAN puts Cu's and Ag's filled d levels too high, so such a compound's gap is typically 0.8 to 1.5 eV too narrow, and can close."], "structure": {"cell": {"a": 3.284, "c": 18.951}, "sites": [["Ag", "3a", 0, 0, 0], ["In", "3b", 0, 0, 0.5], ["O", "6c", 0, 0, 0.11]], "relaxed_in": "r²SCAN", "starting_structure": "a measured one from the Crystallography Open Database"}, "values": {"sites": {"Ag": {"Vzz_1e21_V_per_m2": -19.5, "asymmetry": 0.0}, "In": {"Vzz_1e21_V_per_m2": 7.28, "asymmetry": 0.0, "Vzz_axis": "along c", "isotope": "115In", "quadrupole_coupling_size_MHz": 136, "highest_NQR_line_MHz": 22.6}, "O": {"Vzz_1e21_V_per_m2": 2.66, "asymmetry": 0.0, "isotope": "17O", "quadrupole_coupling_size_MHz": 1.65, "highest_NQR_line_MHz": 0.495}}}, "ground_state": {"method": "r²SCAN", "program": "dft", "energy_above_hull_meV_per_atom": 0, "magnetic_order": "none"}, "notes_on_the_results": {"notes": ["By Löwdin's projections, In's p orbital along the axis of Vzz holds 0.41 electrons, and the two across it 0.39 each on average. These counts move charge from anions to cations, so they compare only between sites with like neighbours, and to about 0.03 electron. So small an imbalance says little about the gradient."]}, "run_times": {"this_property": ["r²SCAN single point with electric field gradients (4 atoms, 722 k-points): 3 s on 4 vCPUs (AMD EPYC).", "r²SCAN single point (4 atoms, 722 k-points): 3 s on 4 vCPUs (AMD EPYC).", "Together these used 24 vCPU-seconds."]}}